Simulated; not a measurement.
{"formula": "MnSO4", "space_group": "Cmcm", "property": "relaxed structure and ground state", "method": {"name": "PBE+U (U = 3.9 eV on Mn)", "program": "dft", "in_general": "The crystal is relaxed with density functional theory in a plane-wave PAW code, using PBE+U, with spin. That is PBE, a GGA functional, with Dudarev's U of 2.4 eV on V, 2.8 eV on Cr, 3.9 eV on Mn, 3.5 eV on Fe, 3.32 eV on Co, 6.2 eV on Ni, 4.38 eV on Mo and 6.2 eV on W. DFT starts from a learned potential's guess (PET-MAD or PET-OMat) where that lies near the starting structure, and from the starting structure too where the guess goes far. A few collinear magnetic orders are tried wherever a moment survives, and the relaxation keeps the starting symmetry unless such an order, or an order of the orbitals, lowers it. All this is at 0 K, for perfectly ordered crystals, without zero-point energy, spin–orbit coupling or long-range dispersion forces. Each U acts on the metal's d orbitals, made orthogonal to its neighbours' orbitals. The values are those that Wang et al. use (2021, Sci. Rep. 11, 15496), but we refitted V's, Cr's and Fe's to measured enthalpies, since theirs act on other orbitals and are too strong on these. With a U the d electrons can settle in several states. So where a magnetic ion's electrons have a choice of orbitals, or a magnet has little or no gap, the DFT code searches for the lowest state within the cell. Where its orbitals have less symmetry than the crystal, the atoms are free to follow.", "caveats": ["The reference energies of O₂, F₂, Cl₂ and each metal with a U, and most values of U, were fitted to measured formation enthalpies, which may have included this crystal's."]}, "structure": {"cell": {"a": 5.331, "b": 8.244, "c": 7.007}, "sites": [["Mn", "4a", 0, 0, 0], ["S", "4c", 0, 0.3496, 0.25], ["O", "8f", 0, 0.2516, 0.0738], ["O", "8g", 0.2306, 0.4573, 0.25]], "relaxed_in": "PBE+U (U = 3.9 eV on Mn)", "starting_structure": "a measured one from the Crystallography Open Database", "before_relaxation": {"space_group": "Cmcm", "cell": {"a": 5.267, "b": 8.046, "c": 6.848}, "sites": [["Mn", "4a", 0, 0, 0], ["S", "4c", 0, 0.35, 0.25], ["O", "8f", 0, 0.25, 0.058], ["O", "8g", 0.25, 0.469, 0.25]]}}, "values": {"volume_Å3_per_atom": 12.83, "density_g_per_cm3": 3.26, "formation_energy_eV_per_atom": -1.942, "band_gap_eV": 4.37, "least_direct_gap_eV": 4.66, "magnetic_order": "antiferromagnetic", "net_spin_moment_μB_per_formula_unit": 0.0, "largest_atomic_spin_moment_μB": 4.25}, "measured": ["Measured at an unlisted temperature: a = 5.267 Å, b = 8.046 Å and c = 6.848 Å (Neues Jahrbuch für Mineralogie. Monatshefte, page 210, 1958; COD 1538523). The relaxed volume is 6.1% larger. In the measured cell, the relaxed fractional coordinates put every atom within 0.14 Å of its measured place. One S atom's 4 nearest O in the measured crystal lie at a mean of 1.58 Å, and in the relaxed one the same atoms lie at a mean of 1.50 Å. One Mn atom's 6 nearest O in the measured crystal lie at a mean of 2.13 Å, and in the relaxed one the same atoms lie at a mean of 2.24 Å. Either the calculation or the measurement may be at fault, since published coordinates are often much less sure than the cell."], "notes_on_the_results": {"notes": ["Relaxed MnSO₄: space group Cmcm, 12 atoms in the primitive cell, 12.83 Å³ per atom, 3.26 g/cm³", "Neighbours: Mn has 6 O (2 at 2.14 and 4 at 2.29 Å) [MnO₆ octahedron, angles 78 to 102°]. S has 4 O (2 at 1.48 and 2 at 1.52 Å). O1 has 1 S at 1.48 Å and 1 Mn at 2.14 Å (S–O–Mn 137°). O2 has 1 S at 1.52 Å and 2 Mn at 2.29 Å. The shortest Mn–Mn distance is 3.50 Å.", "Formation energy: −1.942 eV per atom, from Mn's fitted energy, orthorhombic S₈ (space group Fddd) and O₂'s fitted energy.", "Magnetism: antiferromagnetic, with no net moment. Spins are opposed in all of the Mn–Mn pairs at 3.50 Å and in none at 4.91 Å. The spins form alternating (001) layers, 3.5 Å apart. The moments within atomic spheres, whose radii are about 0.4 of each atom's shortest bond and so grow with it, are Mn ±4.25 μB.", "This is the lowest state found from nine collinear starts. On the structure relaxed from parallel spins, rougher runs with fewer k-points give the states these energies in meV per Mn, by the share of Mn–Mn pairs that are opposed: this order (all at 3.50 Å and none at 4.91 Å), −5.2; all at 3.50 Å and half at 4.91 Å, −4.8; half at 3.50 Å and half at 4.91 Å, −3.9; none at 3.50 Å and all at 4.91 Å, −3.2; parallel, 0. With the full k-points, and relaxed only where that promised a gain, this state lies 5.2 meV per Mn below parallel spins. Relaxing this order promised next to no gain, so its structure is the one to which the parallel start relaxed. In the rougher runs, another order has nearly this one's energy, and a gap in PBE+U that is about 0.4 eV narrower. The list leaves out further states, from −2.9 up.", "Occupations of the d shells' natural orbitals, out of 1 for each spin, with U = 3.9 eV on Mn: Mn, majority 1.00 × 3, 0.99 × 2 and minority 0.08, 0.06, 0.02 × 2, 0.01.", "Band gap (PBE+U): 4.37 eV, indirect, from the zone-boundary point k = (0, 1, 0) to Γ. The least direct gap is 4.66 eV, at Γ. Here k is in the reciprocal axes of the conventional cell."]}, "run_times": {"this_calculation": ["PBE+U single point, 14 runs (spin-polarised): from 5 s (12 atoms, 60 k-points) to 17 s (12 atoms, 240 k-points) on 4 vCPUs (AMD EPYC), summing to 2.1 min.", "PBE+U relaxation (12 atoms, 60 k-points, spin-polarised, 7 steps): 11 s on 4 vCPUs (AMD EPYC).", "PBE+U single point with band energies, 2 runs (12 atoms, 240 k-points, spin-polarised): 8 s (bands at 129 k-points) and 11 s (bands at 48 k-points) on 16 vCPUs.", "Together these used 14 vCPU-minutes."]}}